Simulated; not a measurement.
{"formula": "HfZrN2I2", "space_group": "Pmm2", "property": "spin–orbit splittings at the band edges", "method": {"name": "r²SCAN with spin–orbit coupling", "program": "dft", "known_error": "In our tests on 11 semiconductors with no atom heavier than tellurium, r²SCAN's split-off energies were typically 5% under the measured ones (in Carrier and Wei, arXiv:cond-mat/0403409), while its gaps are usually too narrow, and its spin splittings have had only one test against measurement (Sakano et al., arXiv:1205.3005)."}, "notes": ["The bands, and so the gap, were made self-consistent with spin–orbit coupling, with no atom moved.", "The remaining notes are on the crystal's structure and ground state.", "The gap in r²SCAN+rVV10 is typically 20 to 30% too narrow, by our tests.", "With spin–orbit coupling a gap in r²SCAN+rVV10 is usually too narrow, so it needn't be nearer the real one than the gap without."], "values": {"r²SCAN_gap_without_the_coupling_eV": 1.84, "r²SCAN_gap_with_the_coupling_eV": 1.72, "valence_top_at": "Γ", "conduction_bottom_at": "Γ", "valence_spin_splitting_meV": 0, "valence_spin_splitting_coefficient_α_eV_Å": 0.06, "conduction_spin_splitting_meV": 0, "conduction_spin_splitting_coefficient_α_eV_Å": 0.07}, "structure": {"cell": {"a": 3.723, "b": 4.096, "c": 9.442}, "sites": [["Hf", "1a", 0, 0, 0], ["Zr", "1d", 0.5, 0.5, 0.1789], ["N", "1b", 0, 0.5, 0.0619], ["N", "1c", 0.5, 0, 0.1137], ["I", "1b", 0, 0.5, 0.4233], ["I", "1c", 0.5, 0, 0.7588]], "relaxed_in": "r²SCAN+rVV10", "starting_structure": "a calculated one from the Open Quantum Materials Database"}, "ground_state": {"method": "r²SCAN+rVV10", "program": "dft", "energy_above_hull_meV_per_atom": 1, "magnetic_order": "none"}, "notes_on_the_results": {"notes": ["Without the coupling, neither edge is a threefold level that lies clear of the other bands, so no split-off energy is given.", "Spins at the valence edge: the band's two branches lie within 1 meV of each other. Near Γ they part by 2αk, with a linear coefficient α of 0.06 eV Å along [1 0 0], under 0.05 along [0 1 0], and next to nothing at right angles to both. The spins circle round the point at right angles to k, in Rashba's pattern. Their component along any one axis makes up at most 81% of their squared length, with each direction of k weighted by its splitting squared. Rashba's pattern makes up 89% of the spins' squared length, with the same weights.", "Spins at the conduction edge: the band's two branches lie within 1 meV of each other. Near Γ they part by 2αk, with a linear coefficient α of 0.07 eV Å along [0 1 0], under 0.05 along [1 0 0], and next to nothing at right angles to both. The spins circle round the point at right angles to k, in Rashba's pattern. Their component along any one axis makes up at most 69% of their squared length, with each direction of k weighted by its splitting squared. Rashba's pattern makes up 96% of the spins' squared length, with the same weights."]}, "run_times": {"this_property": ["r²SCAN single point, 2 runs (6 atoms): 7 s (60 k-points) and 16 s (252 k-points) on 4 vCPUs.", "r²SCAN single point with band energies, 2 runs (6 atoms, 60 k-points): 7 s (bands at 4 k-points) and 18 s (bands at 102 k-points) on 4 vCPUs (Intel Xeon).", "r²SCAN+SOC single point with band energies (6 atoms, 60 k-points, with a search for the band edges over many further k-points): 22 s on 16 vCPUs (AMD EPYC).", "Together these used 9.1 vCPU-minutes."]}}